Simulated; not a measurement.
{"formula": "Hf3MoMn8", "space_group": "P1", "property": "Bader charges", "method": {"name": "r²SCAN, with Bader's analysis of the density", "program": "our DFT code", "known_error": "In our tests on over 100 crystals, our DFT code's and VASP's mean charges of an element differed by 0.01 e in the median, and by about 0.3 e at most, in perchlorates, where our DFT code's match a calculation with all the electrons."}, "notes": ["Sites are numbered by element in the order of the structure's list, and are given only where an element's atoms differ by 0.05 e or more.", "A Bader charge is not an oxidation state: in a salt it's usually smaller, and in an alloy it also counts how the atoms share the space.", "Our own script averages the atoms' charges, and gives any maximum of the density on a bond between two like atoms of a non-metal or metalloid to those atoms.", "Electrons between the atoms, as in an electride, count as an atom's unless the density has a maximum there.", "The values leave out spin–orbit coupling.", "The remaining notes are on the crystal's structure and ground state.", "A non-collinear magnetic order, of which none was calculated, may be lower.", "r²SCAN can give a metal moments that are too large, or that the real one lacks, and can choose the wrong order.", "r²SCAN's large moments on Mn made several metals' volumes over 5% too large in our tests."], "caution": "The crystal's structure or ground state is in some doubt; see the notes after the results.", "structure": {"cell": {"a": 5.045, "b": 5.066, "c": 8.68, "alpha": 74.27, "beta": 73.58, "gamma": 60.45}, "sites": [["Hf", "1a", 0, 0, 0], ["Hf", "1a", 0.1512, 0.1311, 0.622], ["Hf", "1a", 0.53, 0.51, 0.4822], ["Mo", "1a", 0.6211, 0.6257, 0.1185], ["Mn", "1a", 0.0721, 0.5702, 0.8084], ["Mn", "1a", 0.0748, 0.5702, 0.3043], ["Mn", "1a", 0.0762, 0.0698, 0.3028], ["Mn", "1a", 0.3101, 0.3218, 0.0564], ["Mn", "1a", 0.5743, 0.0697, 0.3051], ["Mn", "1a", 0.5751, 0.0686, 0.8098], ["Mn", "1a", 0.5757, 0.5711, 0.8102], ["Mn", "1a", 0.8388, 0.8173, 0.5571]], "relaxed_in": "r²SCAN", "starting_structure": "a calculated one from the Alexandria database"}, "values": {"mean_charges_e": {"Hf": 1.27, "Mo": -0.28, "Mn": -0.44}, "charges_of_unlike_sites_e": {"Hf1": 1.34, "Hf2": 1.21, "Hf3": 1.25, "Mn1": -0.51, "Mn2": -0.41, "Mn3": -0.4, "Mn4": -0.25, "Mn5": -0.39, "Mn6": -0.52, "Mn7": -0.43, "Mn8": -0.59}, "mean_basin_volumes_Å3": {"Hf": 15.0, "Mo": 19.5, "Mn": 14.8}}, "ground_state": {"method": "r²SCAN", "program": "our DFT code", "energy_above_hull_meV_per_atom": 67, "magnetic_order": "ferrimagnetic", "kind_of_order_is_decided_in_this_method": false}, "notes_on_the_results": {"notes": ["The remaining notes are on the crystal's structure and ground state.", "The crystal's relaxation began in space group R3m with 12 atoms in the primitive cell, and didn't keep that symmetry.", "The magnetic order is undecided, since the lowest states are too close to rank with confidence."]}, "run_times": {"this_property": ["Our DFT code, r²SCAN single point with Bader charges (12 atoms, 512 k-points, spin-polarised): 6.3 min on 16 vCPUs (Intel Xeon)."]}}